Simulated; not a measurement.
{"formula": "Hf3TiN", "space_group": "Pm-3m", "property": "magnetic moments under pressure", "method": {"name": "r²SCAN, from cells of slightly less and more volume with the shape and atoms relaxed, at 0 K", "program": "dft", "known_error": "In our tests of r²SCAN on three strongly magnetic metals, the net moment's fall with pressure was within 12% of the measured one in two of them, but three times too small in YFe₂, and in 29 crystals whose d ln m/d ln V was 1 or more, another meta-GGA found no magnetic order in half, and typically differed by a factor of two in the rest."}, "notes": ["The values leave out spin–orbit coupling.", "The remaining notes are on the crystal's structure and ground state.", "r²SCAN can give a metal moments that are too large, or that the real one lacks, and can choose the wrong order."], "values": {"log_moment_slope_with_log_volume": 2.7, "hydrostatic_bulk_modulus_GPa": 154}, "structure": {"cell": {"a": 4.442}, "sites": [["Hf", "3c", 0, 0.5, 0.5], ["Ti", "1a", 0, 0, 0], ["N", "1b", 0.5, 0.5, 0.5]], "relaxed_in": "r²SCAN", "starting_structure": "a calculated one from the Alexandria database"}, "ground_state": {"method": "r²SCAN", "program": "dft", "energy_above_hull_meV_per_atom": 101, "magnetic_order": "antiferromagnetic"}, "notes_on_the_results": {"notes": ["With 2% less and more volume (steps of 0.02 in ln V), and the shape and atoms relaxed, in the same magnetic order, the pressure changes by +3.22 and −2.92 GPa, which is a bulk modulus of 154 GPa.", "The integral of the spin density's size, which is 0.27 μB per atom, changes by −4.42% when squeezed and by +6.39% when stretched, so d ln m/d ln V is 2.70."]}, "run_times": {"this_property": ["r²SCAN relaxation in a fixed cell, 3 runs (10 atoms, 8×8×8 k-mesh, spin-polarised, 1 step): 12 to 13 s each on 16 vCPUs (AMD EPYC), summing to 37 s."]}}